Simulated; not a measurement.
{"formula": "VWAsP", "space_group": "Pmn2_1", "property": "Bader charges", "method": {"name": "r²SCAN, with Bader's analysis of the density", "program": "our DFT code", "known_error": "In our tests on over 100 crystals, our DFT code's and VASP's mean charges of an element differed by 0.01 e in the median, and by about 0.3 e at most, in perchlorates, where our DFT code's match a calculation with all the electrons."}, "notes": ["A Bader charge is not an oxidation state: in a salt it's usually smaller, and in an alloy it also counts how the atoms share the space.", "Our own script averages the atoms' charges, and gives any maximum of the density on a bond between two like atoms of a non-metal or metalloid to those atoms.", "Electrons between the atoms, as in an electride, count as an atom's unless the density has a maximum there.", "The values leave out spin–orbit coupling.", "The remaining notes are on the crystal's structure and ground state.", "r²SCAN can give a metal moments that are too large, or that the real one lacks, and can choose the wrong order."], "structure": {"cell": {"a": 3.319, "b": 5.78, "c": 6.253}, "sites": [["V", "2a", 0, 0.2327, 0], ["W", "2a", 0, 0.7556, 0.1238], ["As", "2a", 0, 0.56, 0.7406], ["P", "2a", 0, 0.0524, 0.3865]], "relaxed_in": "r²SCAN", "starting_structure": "a calculated one, made by putting other elements into a structure from the Materials Project or the Crystallography Open Database and relaxing it with the learned potential PET-OMat"}, "values": {"mean_charges_e": {"V": 1.15, "W": 0.77, "As": -0.89, "P": -1.03}, "mean_basin_volumes_Å3": {"V": 9.8, "W": 14.9, "As": 18.5, "P": 16.8}}, "ground_state": {"method": "r²SCAN", "program": "our DFT code", "energy_above_hull_meV_per_atom": 61, "magnetic_order": "antiferromagnetic"}, "run_times": {"this_property": ["Our DFT code, r²SCAN single point with Bader charges (16 atoms, 448 k-points, spin-polarised): 2.4 min on 16 vCPUs (AMD EPYC)."]}}